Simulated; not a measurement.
{"formula": "Dy2MoO6", "space_group": "C2/c", "property": "effective masses", "method": {"name": "r²SCAN without spin–orbit coupling or phonons, as the bare bands' conductivity masses, averaged over each edge's carriers at 300 K", "program": "Our DFT code and BoltzTraP2 26.3.1"}, "notes": ["A carrier's mass is the harmonic mean over directions.", "The distance to the next band is the least at one k-point, among the states within 0.1 eV of the edge.", "Real 4f levels, which are left out, can lie within the gap, and then take the place of a band edge.", "Values are capped at 50 mₑ. A heavier mass is only rough, and the interpolation's noise can make it far too light.", "Coordinates of k are in the reciprocal axes of the conventional cell.", "The remaining notes are on the crystal's structure and ground state.", "Dy is calculated as trivalent, with its 4f electrons held in the core, so their moment and levels are left out. Its PAW file is pslibrary's, regenerated with an added f projector that was set by agreement with VASP.", "The gap in r²SCAN is usually too narrow, but the 4f levels that are left out, above all Pr's and Tb's, can really lie inside a wide gap, and make the real one narrower still."], "caution": "Some of these results are doubtful; see the notes after them.", "structure": {"cell": {"a": 16.34, "b": 11.014, "c": 5.34, "beta": 108.3}, "sites": [["Dy", "4e", 0, 0.1078, 0.25], ["Dy", "4e", 0, 0.6355, 0.25], ["Dy", "8f", 0.168, 0.1165, 0.8791], ["Mo", "8f", 0.1545, 0.3591, 0.4383], ["O", "8f", 0.0725, 0.2357, 0.5832], ["O", "8f", 0.08, 0.4684, 0.4855], ["O", "8f", 0.0916, 0.0182, 0.0792], ["O", "8f", 0.1057, 0.2796, 0.1313], ["O", "8f", 0.2283, 0.2965, 0.7404], ["O", "8f", 0.2356, 0.4478, 0.3617]], "relaxed_in": "r²SCAN", "starting_structure": "a measured one from the Crystallography Open Database"}, "values": {"electron_mass_mₑ": 10, "electron_masses_by_direction_mₑ": {"at 6° from c": 4.5, "at 6° from the normal to the bc plane": 25, "along b": 39}, "electron_density_of_states_mass_mₑ": 11, "effective_density_of_conduction_states_at_300_K_per_cm3": 8.9e+20, "conduction_bottom_at": "zone-boundary point k = (1, 0, 0)", "distance_to_the_next_conduction_band_eV": 0.0, "hole_mass_mₑ": 2.3, "hole_masses_by_direction_mₑ": {"along c": 0.78, "normal to the bc plane": "over 50", "along b": "over 50"}, "hole_density_of_states_mass_mₑ": 5.9, "effective_density_of_valence_states_at_300_K_per_cm3": 3.6e+20, "valence_top_at": "Γ", "distance_to_the_next_valence_band_eV": 0.3}, "ground_state": {"method": "r²SCAN", "program": "our DFT code", "energy_above_hull_meV_per_atom": 0, "magnetic_order_without_4f_moments": "none"}, "notes_on_the_results": {"notes": ["The valence band comes within 0.02 eV of its top at the zone-boundary point k = (1, 0, 0) too.", "Holes, whose edge lies at Γ: 0.78 mₑ along c, 170 normal to the bc plane and 250 along b, with a harmonic mean of 2.32. Their band comes within 0.02 eV of that edge at the zone-boundary point k = (1, 0, 0), where the gap counts as direct. Their density-of-states mass, with all bands and valleys, is 5.93 mₑ. At the edge's own wavevector, the next band lies 0.31 eV lower. Among the states within 0.1 eV of the edge, that vertical distance falls to about 0.30 eV.", "The remaining notes are on the crystal's structure and ground state.", "Learned potentials relaxed some other structures of this formula and put them higher, and DFT didn't calculate them, so one may still be lower."], "on_the_method": {"known_error": "We have no test on bands as narrow as its electrons', whose masses depend strongly on the functional, and whose real carriers often hop as small polarons."}}, "run_times": {"this_property": ["Our DFT code, r²SCAN single point with band energies, 5 runs (36 atoms, 24 k-points): from 18 s (bands at 42 k-points) to 75 s (bands at 320 k-points) on 16 vCPUs (AMD EPYC), summing to 4.2 min.", "BoltzTraP2, band interpolation and Boltzmann transport (36 atoms, 8 bands, 546 irreducible k-points): 5 s on 4 vCPUs (AMD EPYC).", "Together these used 67 vCPU-minutes."]}}